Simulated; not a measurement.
{"formula": "Li4SrP2", "space_group": "R-3m", "property": "point defect", "of": {"defect": "interstitial H"}, "method": {"name": "HSE06 supercell at one k-point, with the atoms held where r²SCAN left them after a search in PBEsol, and corrected for its size", "program": "VASP 6.6.1, with our DFT code for the band gap and the permittivities, and pydefect 0.10.1 for the correction", "known_error": "Hydrogen's levels were 0.09 eV from measured ones on average in eight semiconductors."}, "notes": ["Charges from +1 to −1 were calculated, in a supercell of 49 atoms whose images lie 10.2 Å apart. There, at one mean-value k-point, away from Γ, VASP relaxed nine defect structures with PBEsol, and then, with r²SCAN, the best at each charge that the defect held. A relaxation stops, often at its first step in the second functional, once it is predicted to gain under 4 meV more in the first or 8 meV in the second, and that gain is counted. One that runs out of steps may have up to 50 meV left. The size correction (after Kumagai and Oba) uses a static permittivity of 13.2 to 17.6 by axis.", "Only its likeliest places were calculated, so a lower one may have been missed. Only the nearest neighbours are listed, so longer bonds may be left out.", "The remaining notes are on the crystal's structure and ground state.", "The gap in r²SCAN is typically 20 to 30% too narrow, by our tests."], "caution": "Some of these results are doubtful; see the notes after them.", "structure": {"cell": {"a": 4.284, "c": 23.526}, "sites": [["Li", "6c", 0, 0, 0.1377], ["Li", "6c", 0, 0, 0.4298], ["Sr", "3a", 0, 0, 0], ["P", "6c", 0, 0, 0.2458]], "relaxed_in": "r²SCAN", "starting_structure": "a calculated one from the Materials Project"}, "values": {"host_band_gap_eV": 1.65, "stable_charges": [1, -1], "transition_levels": [{"charges": "+1/-1", "above_valence_band_eV": 0.88, "below_conduction_band_eV": 0.77}]}, "ground_state": {"method": "r²SCAN", "program": "our DFT code", "energy_above_hull_meV_per_atom": 0, "magnetic_order": "none"}, "notes_on_the_results": {"notes": ["VASP then ran HSE06 on three of the defect's structures and on the perfect cell, with the atoms held. Those are the states that were stable in r²SCAN or might become so, and the hybrid hasn't tested any other charge. The valence-band top is the perfect cell's highest level, moved by r²SCAN's step from its k-point to the true top, and the gap of 1.7 eV is HSE06's by our DFT code.", "As the Fermi level rises through the gap, the defect's charge goes from +1 to −1. (+1/−1) lies 0.88 eV above the valence-band top and 0.77 eV below the conduction-band bottom. It takes more than one electron at once (negative U), and there the charge 0 lies 0.52 eV higher.", "Counting from the valence-band top, the study from r²SCAN's energies, in the same gap, has (+1/−1) at 0.87 eV.", "At a charge of +1, it has 1 P at 1.46 Å. At a charge of −1, it has 3 Li at 1.70 to 2.02 Å.", "Not every starting structure settled in the search for a distortion that traps an electron at a charge of +1, so a lower state at a charge of 0 may have been missed."]}, "run_times": {"this_property": ["Our DFT code, r²SCAN single point (7 atoms, 81 k-points): 5 s on 4 vCPUs (AMD EPYC).", "Our DFT code, HSE06 single point with band energies (7 atoms, 196 k-points, bands at 1 k-point): 28 s on 16 vCPUs (Intel Xeon).", "Our DFT code, r²SCAN single point with band energies (7 atoms, 196 k-points, bands at 4 k-points): 3 s on 4 vCPUs (AMD EPYC).", "Our DFT code, r²SCAN DFPT Γ-point phonons, permittivity and Born charges with their ground state (7 atoms, 196 k-points, further k-points of its own for the field's response): 18 s on 16 vCPUs (AMD EPYC).", "pydefect, finite-size charge corrections, 11 runs: 2 to 3 s each on 4 vCPUs (Intel Xeon), summing to 24 s.", "Its runs, timed or not, include those on the perfect crystal, and the semilocal search for the defect's structures."]}}